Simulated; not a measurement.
{"formula": "Sr2Mg3", "space_group": "Cmce", "property": "Bader charges", "method": {"name": "r²SCAN, with Bader's analysis of the density", "program": "our DFT code", "known_error": "In our tests on over 100 crystals, our DFT code's and VASP's mean charges of an element differed by 0.01 e in the median, and by about 0.3 e at most, in perchlorates, where our DFT code's match a calculation with all the electrons."}, "notes": ["Sites are numbered by element in the order of the structure's list, and are given only where an element's atoms differ by 0.05 e or more.", "A Bader charge is not an oxidation state: in a salt it's usually smaller, and in an alloy it also counts how the atoms share the space.", "Our own script averages the atoms' charges, and gives any maximum of the density on a bond between two like atoms of a non-metal or metalloid to those atoms.", "Electrons between the atoms, as in an electride, count as an atom's unless the density has a maximum there."], "values": {"mean_charges_e": {"Sr": 1.2, "Mg": -0.8}, "charges_of_unlike_sites_e": {"Mg1": -0.31, "Mg2": -1.05}, "mean_basin_volumes_Å3": {"Sr": 26.8, "Mg": 41.7}}, "structure": {"cell": {"a": 6.323, "b": 11.926, "c": 9.472}, "sites": [["Sr", "8f", 0, 0.1599, 0.4031], ["Mg", "4a", 0, 0, 0], ["Mg", "8e", 0.25, 0.4084, 0.25]], "relaxed_in": "r²SCAN", "starting_structure": "a calculated one from the Alexandria database"}, "ground_state": {"method": "r²SCAN", "program": "our DFT code", "energy_above_hull_meV_per_atom": 65, "magnetic_order": "none"}, "run_times": {"this_property": ["Our DFT code, r²SCAN single point with Bader charges (10 atoms, 320 k-points): 9 s on 16 vCPUs (Intel Xeon)."]}}